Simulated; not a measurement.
{"formula": "Ag3Sb4Te8", "space_group": "C2/m", "property": "electric field gradients and quadrupole couplings", "method": {"name": "r²SCAN+rVV10", "program": "dft", "known_error": "In our tests on 74 crystals, 83 quadrupole couplings of various elements lay typically 10% from the measured ones, and within 25% four times in five, though small ones can be far off."}, "notes": ["The gradients are for atoms at rest. Vzz is the tensor's principal value of largest size. A coupling is the size of eQVzz/h, for the isotope's tabulated quadrupole moment Q (Stone, IAEA, INDC(NDS)-0833, 2021). A site's number counts its element's sites in the structure's order.", "Spin–orbit coupling is left out, which can move the gradients at and beside Sb and Te. In our tests it moved some heavy elements' by next to nothing, and Bi's in Bi₂Se₃ by over half."], "caution": "Some of these results are doubtful; see the notes after them.", "values": {"sites": {"Ag1": {"Vzz_1e21_V_per_m2": -1.57, "asymmetry": 0.27}, "Ag2": {"Vzz_1e21_V_per_m2": -0.7, "asymmetry": 0.46}, "Sb1": {"Vzz_1e21_V_per_m2": -4.17, "asymmetry": 0.44, "Vzz_axis": "at 16° to its shortest bond (to Te)", "isotope": "121Sb", "quadrupole_coupling_size_MHz": 54.7, "highest_NQR_line_MHz": 15.8}, "Sb2": {"Vzz_1e21_V_per_m2": -5.34, "asymmetry": 0.85, "Vzz_axis": "towards a neighbouring Te", "isotope": "121Sb", "quadrupole_coupling_size_MHz": 70.1, "highest_NQR_line_MHz": 19.0}, "Sb3": {"Vzz_1e21_V_per_m2": 3.09, "asymmetry": 0.14, "Vzz_axis": "at 64° to its shortest bond (to Te)", "isotope": "121Sb", "quadrupole_coupling_size_MHz": 40.5, "highest_NQR_line_MHz": 12.1}, "Te1": {"Vzz_1e21_V_per_m2": 21.1, "asymmetry": 0.98}, "Te2": {"Vzz_1e21_V_per_m2": 25.6, "asymmetry": 0.19}, "Te3": {"Vzz_1e21_V_per_m2": 12.5, "asymmetry": 0.01}, "Te4": {"Vzz_1e21_V_per_m2": 18.4, "asymmetry": 0.82}}}, "structure": {"cell": {"a": 11.987, "b": 12.041, "c": 8.497, "beta": 134.65}, "sites": [["Ag", "2a", 0, 0, 0], ["Ag", "4e", 0.25, 0.25, 0], ["Sb", "2b", 0, 0.5, 0], ["Sb", "2c", 0, 0, 0.5], ["Sb", "4f", 0.25, 0.25, 0.5], ["Te", "4g", 0, 0.246, 0], ["Te", "4h", 0, 0.254, 0.5], ["Te", "4i", 0.248, 0, 0.0053], ["Te", "4i", 0.2525, 0, 0.492]], "relaxed_in": "r²SCAN+rVV10", "starting_structure": "a calculated one from the Alexandria database"}, "ground_state": {"method": "r²SCAN+rVV10", "program": "dft", "energy_above_hull_meV_per_atom": 45, "magnetic_order": "none"}, "notes_on_the_results": {"notes": ["At Sb3, a coarser mesh of k-points changes the gradient by 21%.", "By Löwdin's projections, Sb1's p orbital along the axis of Vzz holds 0.94 electrons, and the two across it 0.91 each on average; Sb2's p orbital along the axis of Vzz holds 0.93 electrons, and the two across it 0.90 each on average; Sb3's p orbital along the axis of Vzz holds 0.94 electrons, and the two across it 0.98 each on average. These counts move charge from anions to cations, so they compare only between sites with like neighbours, and to about 0.03 electron. In our tests an imbalance of under 0.2 electron followed the gradient poorly.", "At Ag1, Ag2, Te1, Te2, Te3 and Te4, a coarser mesh of k-points may change the gradient by up to a quarter, or by 0.04 × 10²¹ V/m² where it is small.", "Where the asymmetry is near 1, Vzz's sign and axis say little."]}, "run_times": {"this_property": ["r²SCAN+rVV10 single point with electric field gradients, 2 runs (15 atoms): 24 s (200 k-points) and 51 s (432 k-points) on 16 vCPUs.", "r²SCAN+rVV10 single point (15 atoms, 200 k-points): 58 s on 16 vCPUs (Intel Xeon).", "Together these used 35 vCPU-minutes."]}}